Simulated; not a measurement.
{"material": "amorphous Si₅₈N₄₂ at 2.467 g/cm³", "nominal_atomic_percent": {"N": 42.0, "Si": 58.0}, "how_its_cells_were_made": "Learned potentials (NEPs) cooled 6 melts of about 100 atoms (starting temperature 3300 to 3700 K) at 6 to 26 K/ps, at the stated density. Of several coolings of each, the amorphous one of lowest energy was annealed by the learned potential PET-MAD. The amorphous ones were 6 from NEP89. VASP, in r²SCAN+rVV10 without spin, then relaxed each glass's atoms at 0 K. Springs hindered gas molecules from forming while it was hot. The density is an input. So fast a quench leaves far more dangling bonds than a real film has, and the composition may really crystallise or unmix.", "cell": "Number 1 of 6. One cell's values scatter about the glass's.", "atoms_in_the_cell": {"N": 42, "Si": 58}, "structure": {"method": "A learned potential's quench, last relaxed in r²SCAN+rVV10 by our DFT code.", "cubic_cell_side_angstrom": 11.428, "positions_angstrom": {"N": [[7.95, 4.43, 5.63], [8.58, 7.11, 5.69], [8.14, 0.01, 2.79], [6.23, 2.02, 4.05], [9.77, 6.69, 0.81], [0.03, 4.15, 8.59], [6.01, 1.19, 1.4], [3.66, 2.41, 0.41], [8.25, 0.72, 5.48], [8.58, 4.39, 11.2], [10.01, 6.28, 9.44], [9.64, 2.61, 6.93], [9.99, 9.73, 1.25], [0.87, 6.99, 8.09], [9.81, 2.15, 9.8], [4.73, 1.08, 8.34], [10.69, 4.06, 1.74], [1.14, 9.91, 8.43], [5.42, 0.16, 5.88], [2.83, 8.6, 6.48], [3.86, 9.88, 8.76], [9.96, 1.31, 1.16], [1.9, 3.73, 2.1], [4.99, 0.09, 10.9], [0.11, 8.32, 10.61], [0.64, 5.41, 11.2], [8.49, 4.9, 2.83], [7.14, 9.59, 4.78], [11.36, 11.27, 10.65], [0.41, 1.25, 8.11], [6.75, 2.44, 7.12], [9.76, 2.64, 4.06], [6.92, 2.02, 10.07], [0.79, 2.56, 10.88], [2.59, 0.09, 6.71], [2.68, 3.74, 9.69], [2.5, 0.63, 9.91], [7.82, 10.94, 0.03], [11.12, 0.31, 5.6], [8.15, 4.18, 8.71], [8.51, 7.73, 3.0], [9.58, 9.73, 4.6]], "Si": [[4.59, 2.56, 3.71], [9.01, 8.21, 1.41], [6.58, 0.7, 11.22], [9.76, 1.58, 5.5], [10.57, 2.44, 2.46], [10.1, 6.15, 5.7], [9.3, 4.98, 1.27], [10.88, 6.72, 10.89], [1.86, 7.11, 6.6], [4.19, 4.24, 9.03], [9.21, 4.31, 4.33], [5.56, 10.34, 4.52], [7.2, 6.02, 5.42], [8.36, 3.04, 10.08], [11.05, 10.04, 5.28], [10.82, 1.48, 11.05], [11.42, 9.79, 0.23], [0.76, 4.92, 1.52], [1.38, 2.25, 3.03], [0.96, 0.03, 9.26], [3.55, 3.09, 5.73], [7.2, 9.2, 0.2], [4.93, 6.6, 8.93], [9.01, 11.22, 1.31], [3.49, 8.36, 9.66], [7.45, 6.29, 3.01], [1.85, 9.42, 1.7], [1.09, 1.09, 6.48], [3.41, 6.7, 3.73], [5.53, 8.91, 1.8], [5.86, 2.32, 8.65], [4.2, 8.43, 5.3], [10.96, 5.79, 8.05], [6.8, 7.12, 10.35], [8.48, 5.54, 9.81], [8.28, 10.83, 4.39], [3.58, 3.65, 1.67], [1.29, 7.23, 2.81], [1.28, 3.08, 5.26], [4.12, 0.95, 6.71], [5.34, 6.75, 6.58], [2.47, 2.21, 10.61], [4.06, 11.42, 9.49], [1.17, 8.32, 9.22], [10.7, 2.55, 8.32], [4.35, 0.88, 0.92], [6.65, 1.39, 5.7], [6.16, 6.71, 1.17], [8.42, 8.42, 4.56], [2.63, 9.96, 7.5], [0.34, 7.61, 4.94], [2.86, 0.28, 2.63], [0.96, 4.12, 10.06], [3.52, 5.48, 5.83], [8.13, 3.51, 7.1], [6.5, 0.65, 2.93], [4.04, 6.03, 1.52], [3.62, 8.33, 0.59]]}}, "density": {"method": "It's an input.", "g_per_cm3": 2.47}, "pressure": {"method": "The static pressure at that density, in r²SCAN+rVV10 by our DFT code.", "known_error": "It was within 1.5 GPa of VASP's in 19 films. It depends on the quench, and isn't a prediction of a deposited film's stress.", "gpa": -5.9}, "thermal_conductivity": {"method": "Calculated by the harmonic theory of Allen and Feldman, in r²SCAN+rVV10 without spin, by our plane-wave PAW DFT code. That relaxed the cell's atoms again at its volume, to 0.003 eV/Å, and found its force constants by perturbation theory, at 500 eV and the k-point (¼, ¼, ¼). They were interpolated to 4×4×4 wavevectors, with the long-ranged forces of the Born charges. A mode's diffusivity sums its couplings to the others by the heat flux, and we gave that sum's delta function a Gaussian's standard deviation of 1.5 meV, which is four spacings of the lower half of the modes. The modes have Bose–Einstein statistics, and the structure is frozen at every temperature. Anharmonicity, the long free paths of sound waves, any electrons' heat and a film's interfaces are left out.", "known_error": "It failed its check, and can read far too low. For 17 films of silicon nitride, silicon and carbon at room temperature, it gave a median 0.7 of the measured value, and 0.4 to 1.0 for eight in ten. It told them apart no better than one constant does. Hydrogenated silicon came out at a third of the measured value, and a bulk diamond-like carbon at under a tenth. Three carbon films read 0.8 to 1.5 at room temperature, and 0.4 to 0.9 at 100 K.", "cautions": ["Some of these results are doubtful; see the notes after them."], "at_300_k_w_per_m_k": 0.934, "along_x_y_and_z_at_300_k_w_per_m_k": [0.899, 1.0, 0.903], "by_temperature_w_per_m_k": {"100 K": 0.422, "150 K": 0.627, "200 K": 0.768, "250 K": 0.865, "300 K": 0.934, "400 K": 1.02, "500 K": 1.07, "600 K": 1.1}, "notes_on_the_results": {"cautions": ["In this cell, halving or doubling the Gaussian changes the value at 100 K by 17%."]}}, "dielectric_response": {"method": "Perturbation theory in r²SCAN+rVV10 by our DFT code, on a shifted 2×2×2 mesh, with the ions' part from the harmonic modes at Γ. One soft mode can dominate that part in a cell.", "known_error": "These weren't checked against measurements, and defect levels in a quenched cell's gap can inflate them. In 16 cells the electronic constant was a median 7% above that of a method in VASP, and the static one 11%.", "electronic_dielectric_constant": 7.91, "static_dielectric_constant": 11.7, "mean_born_charges_e": {"N": -2.92, "Si": 2.12}}, "notes_on_the_results": {"remarks": ["The cells that count have small voids, as 2% of their volume lies over 2.5 Å from any atom."]}, "run_times": ["r²SCAN+rVV10 relaxation, perturbation theory with a field and Allen–Feldman sums in our DFT code (100 atoms): 742 s on 16 vCPUs (AMD EPYC)."]}